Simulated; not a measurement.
{"formula": "MnIF", "space_group": "P2_1/c", "property": "relaxed structure and formation energy", "method": {"name": "r²SCAN+U+rVV10 (U = 1.7 eV on Mn)", "program": "dft", "known_error": "On oxides and halides with a U in our tests, it missed measured formation enthalpies by 0.03 eV per atom and volumes by 2% on average; but in 131 F-rich crystals, r²SCAN+rVV10, mostly without a U, made every volume smaller than the measured one, by 6% on average. Its competing phases and elements may have used any of our builds. Put on one zero, their energies agreed within 0.13 meV per atom in nine of ten, but about one magnetic run in fifty ended in another state."}, "notes": ["A learned potential took the relaxation's first steps, and DFT finished it. No distortion of lower symmetry was looked for, except any that an order of spins or orbitals brings, so the crystal may be unstable against one.", "The values with spin–orbit coupling rest on a further run, with no atom moved and the spins started along c. All the others leave it out.", "The hull is built from a list of measured and predicted phases of these elements, in the same method. Most of those were relaxed by a learned potential and then loosely by DFT, which in a few left the potential's cell as it was.", "The energies of the metals with a U, and of O₂, F₂ and Cl₂, each have a shift that is fitted to measured formation enthalpies.", "In our tests on fluorides of Cr and Co, the method favoured the metal's higher valence by about 0.2 eV per metal atom, which bears on the energy above the hull.", "The formation energy is relative to Mn's fitted energy, solid I₂ and F₂'s fitted energy.", "Our list of phases has no other structure of this formula, so none was compared.", "Its gap is called direct or indirect in the zone of the magnetic cell, which is twice as large as the crystal's primitive cell and folds its bands.", "In our tests on five chlorides and bromides, the gap in r²SCAN with a U was up to 1.5 eV too narrow. We have tested no fluoride, whose gap may be several eV too narrow.", "With spin–orbit coupling a gap in r²SCAN+U+rVV10 is usually too narrow, so it needn't be nearer the real one than the gap without.", "r²SCAN+U+rVV10 can choose the wrong magnetic order, or give one to a crystal that really has none."], "caution": "Some of these results are doubtful; see the notes after them.", "values": {"formation_energy_eV_per_atom": -1.844, "energy_above_hull_meV_per_atom": 53, "band_gap_eV": 3.71, "gap_is_direct": false, "least_direct_gap_eV": 3.74, "density_g_per_cm3": 4.66, "volume_Å3_per_atom": 23.85, "magnetic_order": "antiferromagnetic", "kind_of_order_is_decided_in_this_method": true, "net_moment_μB_per_formula_unit": 0.0, "formation_energy_with_spin_orbit_eV_per_atom": -1.834, "band_gap_with_spin_orbit_eV": 3.6, "dimensions_of_bonding": 2, "is_polar": false, "nearest_neighbours_Å": {"Mn–F": 2.13, "Mn–I": 2.9}, "neighbours": {"Mn": "3 F (1 at 2.13, 1 at 2.14 and 1 at 2.15 Å) and 3 I (2 at 2.90 and 1 at 2.93 Å)", "I": "3 Mn (2 at 2.90 and 1 at 2.93 Å)", "F": "3 Mn (1 at 2.13, 1 at 2.14 and 1 at 2.15 Å)"}, "shortest_distances_of_other_pairs_Å": {"Mn–Mn": 3.4}, "lowest_mixture_of_other_formulas": [{"formula": "MnF2", "space_group": "Pbcn", "share_of_atoms": 0.5, "formation_energy_eV_per_atom": -2.944, "structure_is_from": "the Materials Project"}, {"formula": "MnI2", "space_group": "P-3m1", "share_of_atoms": 0.5, "formation_energy_eV_per_atom": -0.848, "structure_is_from": "the Materials Project"}], "energy_above_that_mixture_meV_per_atom": 53}, "structure": {"cell": {"a": 6.755, "b": 7.125, "c": 6.333, "beta": 110.11}, "sites": [["Mn", "4e", 0.02, 0.1347, 0.228], ["I", "4e", 0.3095, 0.0752, 0.6817], ["F", "4e", 0.097, 0.6366, 0.6301]], "relaxed_in": "r²SCAN+U+rVV10 (U = 1.7 eV on Mn)", "before_relaxation": {"source": "a calculated one from the Alexandria database", "space_group": "P2_1/c", "cell": {"a": 7.446, "b": 7.279, "c": 6.395, "beta": 108.38}, "sites": [["Mn", "4e", 0.0198, 0.132, 0.2307], ["I", "4e", 0.2815, 0.0767, 0.6729], ["F", "4e", 0.0874, 0.6385, 0.6259]]}}, "notes_on_the_results": {"notes": ["Through its 3 I and 3 F, Mn shares edges with 6 Mn.", "The strongest bonds, judged by their lengths, form layers, and the shortest contact between those is I–F at 3.79 Å.", "The MnF₂ in the mixture lies 3 meV per atom below its usual form, which is in space group P4_2/mnm (COD 9007535).", "Occupations of the d shells' natural orbitals, out of 1 for each spin, with U = 1.7 eV on Mn: Mn, majority 1.00 × 4, 0.99 and minority 0.09, 0.07, 0.03, 0.02 × 2.", "Its band edges weren't searched for again with spin–orbit coupling, so its gap with that may be too wide."]}, "run_times": {"relaxation_and_ground_state": ["The learned potential PET-OMat, first guess at the structure, which DFT may not use (12 atoms): 12 s on 4 vCPUs (AMD EPYC).", "r²SCAN+U+rVV10 single point, 9 runs (12 atoms, spin-polarised): from 12 s (24 k-points, light settings) to 37 s (3×3×3 k-mesh, light settings) on 4 vCPUs (Intel Xeon), summing to 3.0 min.", "r²SCAN+U+rVV10 single point, 14 runs (spin-polarised, light settings): from 7 s (24 atoms, 12 k-points) to 15 s (24 atoms, 30 k-points) on 16 vCPUs, summing to 2.5 min.", "r²SCAN+U+rVV10 relaxation, 5 runs (spin-polarised): from 9 s (12 atoms, 36 k-points, 2 steps) to 94 s (24 atoms, 72 k-points, 2 steps) on 16 vCPUs (Intel Xeon), summing to 3.2 min.", "r²SCAN+U+rVV10 single point with band energies, 4 runs (24 atoms, spin-polarised): from 22 s (12 k-points, bands at 16 k-points) to 1.8 min (72 k-points, bands at 35 k-points) on 16 vCPUs (Intel Xeon), summing to 4.1 min.", "r²SCAN+U+rVV10+SOC single point with band energies (24 atoms, 12 k-points, bands at 16 k-points): 2.0 min on 16 vCPUs (Intel Xeon).", "Together these used 3.4 vCPU-hours."]}}